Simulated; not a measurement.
{"formula": "Na2TlNp3Te6", "space_group": "C2/m", "property": "refractive index and optical absorption", "method": {"name": "r²SCAN+rVV10 by independent particles, moved to HSE06's gap, without excitons, local fields, phonons or spin–orbit coupling", "program": "dft", "known_error": "In our test on PbTe, whose gap spin–orbit coupling nearly closes, this method falsely made it a solar cell of 28% efficiency."}, "notes": ["In a magnet one shift for all transitions is crude, and those within an ion's own shell, which colour many such crystals, are missing. With Tl and Np, spin–orbit coupling could lower the edge by anything from almost nothing to about 1.2 eV, and no value from this spectrum is corrected for that. If p, d or f levels of Tl, Np and Te form a band edge, spin–orbit coupling mixes them, which can brighten a weak or forbidden transition, though not one that parity forbids, and can shrink the spread between polarisations. r²SCAN+rVV10 misplaces the f levels of Np, so the transitions from or to them are unreliable.", "Spin–orbit coupling, which is left out, splits a partly filled f shell, and may change the gap and this spectrum markedly.", "The onsets share the error of HSE06's gap. We have no test on such magnets, and in our tests on four magnetic dioxides of actinides HSE06 missed the measured gap by 0.3 eV on average.", "The remaining notes are on the crystal's structure and ground state.", "A partly filled 5f shell has several states in r²SCAN, and a calculation can end in one that is up to 0.1 eV per atom above the lowest, with another gap and another ranking of the magnetic orders.", "The ground state's moments on neptunium are the spins alone, without the orbital moments that spin–orbit coupling brings. The real moments on neptunium, and their order, may be quite different, or they may vanish.", "The ground state's band edges weren't searched for again with spin–orbit coupling, so its gap with that may be too wide. The ground state's two gaps alone don't show whether spin–orbit coupling has inverted the bands.", "With moments on an open 5f shell, the gap in r²SCAN+rVV10 was typically one to two thirds of HSE06's in our tests, both without spin–orbit coupling, which may narrow them.", "With spin–orbit coupling a gap in r²SCAN+rVV10 is usually too narrow, unless the bands are inverted, so it needn't be nearer the real one than the gap without.", "r²SCAN+rVV10 can choose the wrong magnetic order, or give one to a crystal that really has none."], "caution": "Some of these results are doubtful; see the notes after them.", "structure": {"cell": {"a": 20.158, "b": 4.531, "c": 9.272, "beta": 105.31}, "sites": [["Na", "4i", 0.3322, 0, 0.6663], ["Tl", "2a", 0, 0, 0], ["Np", "2c", 0, 0, 0.5], ["Np", "4i", 0.3339, 0, 0.1692], ["Te", "4i", 0.1638, 0, 0.5895], ["Te", "4i", 0.1718, 0, 0.075], ["Te", "4i", 0.4966, 0, 0.264]], "relaxed_in": "r²SCAN+rVV10", "starting_structure": "a calculated one from the Alexandria database"}, "values": {"refractive_index_at_long_wavelengths": 2.83, "electronic_permittivity": 8.03, "refractive_index_at_589_nm": 3.57, "refractive_index_at_589_nm_by_polarisation": {"at 24° from c": 2.98, "along b": 3.59, "at 39° from a": 4.11}, "birefringence_at_long_wavelengths": 0.323, "birefringence_at_589_nm": 1.129, "abbe_number": null, "onset_of_direct_absorption_at_1_per_μm_eV": 1.51, "onset_above_band_gap_eV": 0.12, "onset_of_direct_absorption_at_10_per_μm_eV": 2.02, "direct_absorption_at_589_nm_per_μm": 21, "efficiency_of_an_ideal_solar_cell_0.5_μm_thick_by_direct_absorption_percent": 27.4}, "ground_state": {"method": "r²SCAN+rVV10", "program": "dft", "energy_above_hull_meV_per_atom": 8, "magnetic_order": "antiferromagnetic"}, "notes_on_the_results": {"notes": ["Spin–orbit coupling takes much of r²SCAN+rVV10's gap, so this spectrum, which lacks it, may be far from the real one.", "Every transition is moved up by 0.56 eV, which makes the least direct gap 1.50 eV, as in HSE06. The band gap in HSE06 is 1.38 eV, and without phonons nothing is absorbed between the two.", "The transition across r²SCAN+rVV10's least direct gap is weak: its Kane energy 2|p|²/m is 0.57 eV, as a mean over polarisations. The first transition at that point whose mean Kane energy is 1 eV or more lies 0.27 eV higher.", "Some polarisation reaches 1 per μm at 1.50 eV, and at 1.99 eV all of them do, a spread of 0.49 eV. The first polarisation lies along b and the last at 27° from a, 90° apart.", "Up to 9 eV, the mean ε₂, smoothed by 0.1 eV, has peaks of 5.5 at 2.2 eV and 11 at 5.6 eV.", "Light of 589 nm lies above the direct gap, so the index there is the real part of a complex one, which we haven't tested and which can change fast with the wavelength. The mean index doesn't rise from 656 nm to 486, where it is 3.34 and 2.89, so it has no Abbe number.", "Sunlight (AM1.5G) offers 33.6 mA/cm² above the band gap of 1.38 eV, of which a film 500 nm thick on a mirror, with no reflection at its front, absorbs 27.6 by direct transitions. With only the radiative loss of a perfect absorber with that gap, a film's efficiency would be 27.4%."]}, "run_times": {"this_property": ["HSE06 single point with band energies, 2 runs (24 atoms, 15 k-points, bands at 9 k-points, spin-polarised): 50 to 69 min each on 32 vCPUs (Intel Xeon).", "PBEsol+U single point, with its SCF unconverged (24 atoms, 6 k-points, spin-polarised): 3.1 min on 4 vCPUs (Intel Xeon).", "PBEsol+U single point (24 atoms, 6 k-points, spin-polarised): 4.6 min on 16 vCPUs (AMD EPYC).", "PBEsol+U single point (24 atoms, 6 k-points, spin-polarised): 69 s on 4 vCPUs (Intel Xeon).", "PBEsol+U search for the lowest filling of the orbitals (24 atoms, 6 k-points, spin-polarised, light settings): 8.1 min on 16 vCPUs (Intel Xeon).", "r²SCAN+rVV10 single point with independent-particle optics, 2 runs (24 atoms, 48 k-points, spin-polarised): 5.3 min (1 k-point for the optics, 112 empty bands) and 63 min (212 empty bands, k·p interpolation between the k-points) on 16 vCPUs.", "Together these used 85 vCPU-hours."]}}